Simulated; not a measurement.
{"formula": "CaHfRuO6", "space_group": "P-31c", "property": "magnetocrystalline anisotropy and orbital moments", "method": {"name": "r²SCAN with spin–orbit coupling, by second variation with a local stand-in for r²SCAN's exchange–correlation kernel in the spins' response", "program": "dft", "known_error": "On 20 ferromagnetic metals in our tests, given their measured structures and orders, it had the measured easy direction for 15 and the anisotropy constant within a factor of two for 10, but another order can reverse its sign."}, "notes": ["These values belong to the calculated collinear order, which may well not be the real one, and another order would have others.", "The finest k-mesh has 1,568 points, with 134 empty bands and a smearing of 0.1 eV.", "The remaining notes are on the crystal's structure and ground state.", "Without a U, r²SCAN can turn an insulating oxide or halide with moments into a metal.", "The magnetic orders were compared without spin–orbit coupling, which is strong on Ru, and can change which is lowest.", "r²SCAN can give a metal moments that are too large, or that the real one lacks, and can choose the wrong order."], "caution": "The crystal's structure or ground state is in some doubt; see the notes after the results.", "structure": {"cell": {"a": 5.278, "c": 9.804}, "sites": [["Ca", "2b", 0, 0, 0], ["Hf", "2c", "1/3", "2/3", 0.25], ["Ru", "2d", "2/3", "1/3", 0.25], ["O", "12i", 0.0222, 0.3759, 0.6407]], "relaxed_in": "r²SCAN", "starting_structure": "a calculated one from the Alexandria database"}, "values": {"anisotropy_constant_MJ_per_m3": null}, "ground_state": {"method": "r²SCAN", "program": "dft", "energy_above_hull_meV_per_atom": 115, "magnetic_order": "ferromagnetic"}, "notes_on_the_results": {"notes": ["None of the figures below is given as a value, since it is an oxide or a halide that comes out as a metal, which is often false and then spoils the anisotropy.", "Spin–orbit coupling is added to the collinear state by second variation. In r²SCAN the spin moments within atomic spheres are Ru 1.14, O 0.06 μB. The net spin moment gives μ₀M = 0.20 T.", "The spins come out lying in the plane at right angles to c. Along c they cost 0.340 meV per magnetic atom more, so K = −0.46 MJ/m³, to within about 0.02 from the k-points and their smearing.", "Orbital moments within atomic spheres, in second variation, with the spins along c and then along [1 −1 0], and positive where parallel to the atom's spin: Ru −0.046 and −0.073; O 0.000 and −0.003 μB.", "The remaining notes are on the crystal's structure and ground state.", "The Ru ions lie on a symmetry axis and, by a rough count from the net moment, may have their d level partly filled. Uniform strains that split it led to no clearly lower state, but no run started from a Jahn–Teller distortion that alternates from ion to ion. So r²SCAN could have missed a gap that needs such a distortion, or an order of the orbitals or charges."]}, "run_times": {"this_property": ["r²SCAN single point with force-theorem magnetic anisotropy, 2 runs (18 atoms, 196 k-points, spin-polarised): 46 s and 2.2 min (1,568-point k-mesh for the non-self-consistent bands) on 16 vCPUs (AMD EPYC).", "pymatgen, Ewald sums of magnetic dipoles: 1 s on 4 vCPUs (Intel Xeon).", "Together these used 48 vCPU-minutes."]}}